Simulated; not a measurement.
{"formula": "LaFeSi", "space_group": "P4/nmm", "property": "electron–phonon coupling and superconductivity", "method": {"name": "An attempt at harmonic phonons and their coupling to the electrons by linear response in r²SCAN, without spin–orbit coupling, and then at the isotropic Eliashberg equations, with an assumed μ* of 0.13, the conventional value (arXiv:cond-mat/9604124), which we take at the phonons' root mean square energy", "program": "dft", "known_error": "In our tests on 39 superconductors it gave 0.3 to 5.5 times the measured transition temperature, and typically 1.3 times, on 20 its λ was typically 1.5 times the value inferred from experiment, and a few metals that hardly superconduct, or don't, got transitions of up to 12 K."}, "notes": ["The DFT code relaxed the crystal again in r²SCAN, where its volume is 2.6% smaller, its cell's proportions change by 6% and its atoms move by up to 0.16 Å. Linear response gave its harmonic phonons and their coupling to the electrons, on a mesh that stands for a supercell 12 Å wide. The electrons' smearing of 0.4 eV, with which the phonons were calculated, can hide a weak charge-density wave. For the sums over the Fermi surface, the phonons and their coupling were interpolated onto a much denser mesh.", "Spin fluctuations are left out, and if they are strong here they would lower the transition, or remove it.", "The remaining notes are on the crystal's structure and ground state.", "r²SCAN puts the magnetic metals Cr, Fe and Co too low in energy beside many of their compounds, so one that has been made can seem unstable, most of all where that element is among its competing phases.", "r²SCAN can give a metal moments that are too large, or that the real one lacks, and can choose the wrong order."], "caution": "Some of these results are doubtful; see the notes after them.", "structure": {"origin_choice": 2, "cell": {"a": 4.194, "c": 7.048}, "sites": [["La", "2c", 0.25, 0.25, 0.3192], ["Fe", "2a", 0.75, 0.25, 0], ["Si", "2c", 0.25, 0.25, 0.8272]], "relaxed_in": "r²SCAN", "starting_structure": "a calculated one from the Materials Project"}, "values": {"electron_phonon_coupling_lambda": null, "superconducting_temperature_K": null}, "ground_state": {"method": "r²SCAN", "program": "dft", "energy_above_hull_meV_per_atom": 62, "magnetic_order": "antiferromagnetic"}, "notes_on_the_results": {"notes": ["No value is given. The ground state has moments, which a run in PBEsol didn't keep, and this calculation is of the crystal without them.", "The run's numbers follow all the same. They may be far off.", "Coupling: λ = 0.55, with 1.04 states per eV per atom at r²SCAN's Fermi level. The density of states is averaged over much less than 0.1 eV, and a mean over that range differs from it. The phonons that couple have a logarithmic mean of 14.1 meV and a root mean square of 21.2 meV, so λ⟨ω²⟩ = 250 meV². That product goes inversely as the mass of the atoms that move, so it weighs light atoms most, and compares the strength of scattering only between crystals of like masses. The highest phonon is 47.7 meV.", "Phonons under 12.6 meV give half of λ. By wavevector, the 43% of the zone that couples most strongly gives half. The three lowest of the 18 branches give 37%. By the atoms that move, La gives 0.31, Fe gives 0.14 and Si gives 0.10.", "Transition: the isotropic Eliashberg equations give 1.6 K with an assumed repulsion of μ* = 0.13 at the phonons' root mean square energy, 2.5 K with 0.10 and 0.93 K with 0.16. McMillan's formula gives 1.9 K, and Allen and Dynes's 2.0 K.", "The anisotropic equations, which let the gap vary over the Fermi surface as it can in a clean crystal, and follow the density of states away from the Fermi level, give 1.8 K. At a quarter of that temperature, the middle 90% of the states at the Fermi level have gaps of 0.21 to 0.32 meV, a spread of 42% of their mean.", "The coupling makes the electrons 1 + λ = 1.55 times as heavy, and with that their heat capacity over the temperature is γ = 11.43 mJ/(mol K²) per formula unit. The bands alone give a plasma energy of E = 3.2 eV and a Fermi speed of v = 0.28 × 10⁶ m/s, in the mean over directions. Without defects, the London penetration depth is then ħc√(1 + λ)/E = 76 nm. Mitrović's fit gives a superconducting gap of Δ = 0.244 meV for the isotropic transition, and so a coherence length of ħv/(πΔ(1 + λ)) = 154 nm.", "With an eighth of the points on the mesh for the Fermi surface, λ comes out within 1%, and the transition within 0.1 K. The density of states on the mesh for the Fermi surface is 3% below the converged one, so λ is probably about as much too low. The figure that is given for the states at the Fermi level is the converged one, and not the mesh's. The phonons' own mesh wasn't refined. At q = (0.5, 0, 0), q = (0.5, 0, 0.5), q = (0.5, 0.5, 0) and q = (0.5, 0.5, 0.5) in the reciprocal axes of the cell that is given, where a distortion would double the primitive cell, the phonons are merely interpolated, so an instability there could be missed.", "The remaining notes are on the crystal's structure and ground state.", "In its magnetic order, a distortion strains the crystal by up to 0.8%, which is averaged out in the structure that is given."]}, "run_times": {"this_property": ["r²SCAN single point, 2 runs (6 atoms): 6 s (72 k-points) and 15 s (720 k-points) on 4 vCPUs (AMD EPYC).", "r²SCAN relaxation (6 atoms, 294 k-points, 6 steps): 16 s on 4 vCPUs (AMD EPYC).", "r²SCAN DFPT electron–phonon coupling with its ground state, Boltzmann resistivity and Eliashberg equations (6 atoms, 486 k-points, 18-point q-mesh, 9,216-point fine k- and q-mesh): 5.9 min on 60 vCPUs (Intel Xeon).", "Together these used 5.9 vCPU-hours."]}}